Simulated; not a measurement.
{"material": "amorphous Si₇₆La₂₄ oxide", "nominal_atomic_percent": {"La": 8.33, "O": 65.28, "Si": 26.39}, "how_its_cells_were_made": "The learned potential PET-MAD-S 1.6 cooled 6 melts of about 98 atoms (starting temperature 3300 to 4400 K) at 73 to 96 K/ps, with its pressure corrected to DFT's, to 45% of their starting temperature, and then to 300 K in a few ps. VASP, in r²SCAN+rVV10 without spin, then relaxed each glass's atoms and volume at 0 K. Springs kept the hot anions from pairing. So fast a quench leaves more disorder than a real glass has, and the composition may really crystallise or unmix.", "cell": "Number 1 of 6. One cell's values scatter about the glass's.", "atoms_in_the_cell": {"La": 8, "O": 64, "Si": 26}, "structure": {"method": "A learned potential's quench, last relaxed in r²SCAN+rVV10 by our DFT code.", "cubic_cell_side_angstrom": 11.193, "positions_angstrom": {"La": [[0.27, 10.22, 9.9], [9.56, 7.99, 1.63], [8.2, 10.25, 5.26], [5.47, 4.86, 1.54], [9.66, 3.32, 1.43], [4.13, 10.5, 0.22], [1.02, 3.01, 9.31], [2.42, 2.29, 2.65]], "O": [[3.44, 1.05, 6.98], [8.26, 8.53, 11.09], [9.71, 5.81, 2.53], [6.62, 10.47, 7.0], [5.16, 8.04, 4.54], [7.38, 1.79, 5.38], [1.83, 5.12, 6.2], [8.81, 4.32, 9.26], [3.82, 7.32, 6.62], [6.83, 0.44, 3.33], [4.28, 5.15, 8.23], [1.94, 8.95, 7.24], [1.85, 7.82, 4.74], [0.65, 4.07, 0.38], [10.43, 10.86, 3.46], [5.48, 9.64, 2.38], [10.65, 5.31, 5.05], [6.21, 6.35, 6.22], [0.6, 2.37, 7.26], [9.36, 3.5, 3.62], [3.69, 0.93, 1.37], [3.21, 4.01, 1.12], [8.31, 1.5, 7.99], [2.08, 6.45, 0.81], [9.76, 1.17, 5.94], [3.11, 3.06, 5.23], [0.97, 0.67, 5.31], [4.93, 1.33, 4.8], [11.18, 7.87, 10.97], [2.38, 5.0, 9.97], [1.95, 4.49, 3.51], [4.08, 5.53, 4.78], [4.32, 9.47, 8.07], [8.2, 8.13, 5.66], [6.91, 10.72, 0.65], [11.18, 9.43, 5.39], [10.83, 4.87, 7.73], [5.04, 0.46, 9.01], [8.13, 5.69, 4.65], [11.11, 10.98, 7.72], [5.82, 6.97, 2.23], [2.38, 0.56, 9.5], [8.69, 10.83, 9.81], [6.09, 3.08, 3.16], [0.39, 1.49, 1.91], [0.21, 7.14, 6.72], [2.21, 9.15, 0.06], [7.97, 2.15, 10.44], [5.18, 3.04, 6.86], [10.44, 1.55, 9.85], [8.54, 6.13, 7.3], [3.13, 7.37, 9.1], [7.48, 4.38, 0.36], [0.9, 8.15, 2.22], [3.44, 8.22, 2.6], [10.61, 10.34, 0.89], [1.85, 10.15, 3.59], [8.76, 3.65, 6.66], [4.75, 5.92, 10.75], [3.72, 2.71, 8.98], [6.36, 9.61, 9.59], [6.23, 3.67, 9.21], [9.02, 1.14, 1.74], [8.07, 9.47, 2.86]], "Si": [[8.9, 1.22, 9.49], [7.62, 9.87, 10.6], [1.01, 8.35, 6.05], [8.52, 2.09, 6.48], [9.47, 5.06, 3.95], [1.36, 7.89, 0.61], [2.04, 4.89, 0.42], [2.7, 4.64, 4.89], [3.33, 8.27, 7.77], [5.71, 10.3, 8.27], [0.07, 0.99, 6.68], [4.17, 2.11, 5.98], [0.3, 5.56, 6.37], [5.05, 8.15, 2.93], [7.55, 3.69, 10.12], [0.52, 10.63, 4.4], [3.71, 5.92, 9.57], [3.59, 1.1, 8.61], [7.79, 6.62, 5.92], [2.04, 8.54, 3.3], [6.34, 1.82, 4.07], [9.19, 4.76, 7.76], [4.9, 3.68, 8.32], [6.94, 10.42, 2.26], [4.84, 6.77, 5.52], [10.4, 0.37, 1.92]]}}, "density": {"method": "The volume that VASP's r²SCAN+rVV10 gave after the learned potential's quench.", "known_error": "It was 4% from the measured density (root mean square) in 45 oxide glasses and dense films.", "g_per_cm3": 3.39}, "thermal_conductivity": {"method": "Calculated by the harmonic theory of Allen and Feldman, in r²SCAN+rVV10 without spin, by our plane-wave PAW DFT code. That relaxed the cell's atoms again at its volume, to 0.003 eV/Å, and found its force constants by perturbation theory, at 500 eV and Γ. They were interpolated to 4×4×4 wavevectors, with the long-ranged forces of the Born charges. A mode's diffusivity sums its couplings to the others by the heat flux, and we gave that sum's delta function a Gaussian's standard deviation of 1.4 meV, which is four spacings of the lower half of the modes. The modes have Bose–Einstein statistics, and the structure is frozen at every temperature. Anharmonicity, the long free paths of sound waves, any electrons' heat and a film's interfaces are left out.", "known_error": "It usually reads low, and it failed its check on films. For about 55 bulk oxide glasses at room temperature, it gave a median 0.8 of the measured value, and 0.65 to 1.1 for eight in ten. About a quarter of those were measured as diffusivities, which we multiplied by our own heat capacities. For 19 oxide and nitride films the median was 0.8 too, but that range was 0.5 to 1.6, and it predicted the changes between one laboratory's films no better than assuming none. In–Zn and In–Ga–Zn oxides read 0.45 to 0.75, and no oxide of Hf or Zr could be checked. Other temperatures are nearly unchecked, and the cold values can be much lower still, as Si₃N₄'s was at 100 K.", "at_300_k_w_per_m_k": 0.697, "along_x_y_and_z_at_300_k_w_per_m_k": [0.711, 0.701, 0.68], "by_temperature_w_per_m_k": {"100 K": 0.371, "150 K": 0.496, "200 K": 0.584, "250 K": 0.648, "300 K": 0.697, "400 K": 0.766, "500 K": 0.809, "600 K": 0.838}}, "dielectric_response": {"method": "Perturbation theory in r²SCAN+rVV10 by our DFT code, on a shifted 2×2×2 mesh, with the ions' part from the harmonic modes at Γ. One soft mode can dominate that part in a cell.", "known_error": "These weren't themselves checked against measurements. In 356 oxide cells both constants were a median 2% above those of a method in VASP, whose static constant erred by about 25% against measured oxides. That one was 1.6 to 1.8 times too high for five of nine films with much La or Zr, and only 0.4 to 0.6 of the four highest measured constants, those of Nb₂O₅, SrTa₂O₆, LaLuO₃ and a bismuth borate.", "electronic_dielectric_constant": 2.68, "static_dielectric_constant": 7.99, "mean_born_charges_e": {"La": 3.86, "O": -1.81, "Si": 3.27}}, "run_times": ["r²SCAN+rVV10 relaxation, perturbation theory with a field and Allen–Feldman sums in our DFT code (98 atoms): 490 s on 16 vCPUs (AMD EPYC)."]}